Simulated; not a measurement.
{"formula": "GaSb3(PO4)6", "space_group": "R3", "property": "band gap under pressure", "method": {"name": "r²SCAN, from cells of slightly less and more volume with the shape and atoms relaxed, at 0 K", "program": "dft", "known_error": "In our tests of r²SCAN on nine mostly stiff crystals without moments, the gap's dE/d ln V was on average 1.0 eV from the measured one and its dE/dP 7 meV per GPa, though a soft crystal's error per GPa can be many times that."}, "notes": ["The slopes leave out spin–orbit coupling, which can change them.", "The remaining notes are on the crystal's structure and ground state.", "The gap in r²SCAN is typically 20 to 30% too narrow, by our tests."], "values": {"gap_slope_with_pressure_meV_per_GPa": 99.6, "gap_slope_with_log_volume_eV": -7.19, "least_direct_gap_slope_with_log_volume_eV": -7.55, "hydrostatic_bulk_modulus_GPa": 72.2}, "structure": {"cell": {"a": 8.265, "c": 22.303}, "sites": [["Ga", "3a", 0, 0, 0.0005], ["Sb", "3a", 0, 0, 0.21], ["Sb", "3a", 0, 0, 0.5082], ["Sb", "3a", 0, 0, 0.7161], ["P", "9b", 0.0043, 0.7096, 0.6086], ["P", "9b", 0.0499, 0.3808, 0.7745], ["O", "9b", 0.007, 0.1975, 0.0504], ["O", "9b", 0.0347, 0.8322, 0.9491], ["O", "9b", 0.0833, 0.8608, 0.5587], ["O", "9b", 0.0885, 0.8651, 0.2596], ["O", "9b", 0.1468, 0.6846, 0.334], ["O", "9b", 0.1658, 0.467, 0.4371], ["O", "9b", 0.1926, 0.4424, 0.8269], ["O", "9b", 0.1952, 0.4452, 0.1244]], "relaxed_in": "r²SCAN", "starting_structure": "a guess, made by putting other elements into another crystal's structure, and relaxing or resizing it with learned potentials"}, "ground_state": {"method": "r²SCAN", "program": "dft", "energy_above_hull_meV_per_atom": 0, "band_gap_eV": 3.75, "band_gap_with_spin_orbit_eV": 3.75, "magnetic_order": "none"}, "notes_on_the_results": {"notes": ["With 2% less and more volume (steps of 0.02 in ln V), and the shape and atoms relaxed, the pressure changes by +1.49 and −1.40 GPa, which is a bulk modulus of 72.2 GPa. Each 1% of volume changes a by 0.36% and c by 0.27%.", "The r²SCAN gap changes by +138 meV when squeezed and by −150 meV when stretched, so dE/d ln V is −7.19 eV and dE/dP is 99.6 meV per GPa.", "The least direct gap changes by +144 meV when squeezed and by −157 meV when stretched, so its dE/d ln V is −7.55 eV and its dE/dP is 104.6 meV per GPa."]}, "run_times": {"this_property": ["r²SCAN relaxation in a fixed cell, 5 runs (34 atoms, 98 k-points): from 19 s (2 steps) to 50 s (6 steps) on 16 vCPUs (AMD EPYC), summing to 2.8 min.", "r²SCAN single point with band energies, 3 runs (34 atoms, 25 k-points): from 11 s (bands at 16 k-points) to 19 s (bands at 32 k-points) on 16 vCPUs (AMD EPYC), summing to 46 s.", "Together these used 57 vCPU-minutes."]}}